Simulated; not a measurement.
{"formula": "Ag2GaBO4", "space_group": "I-4", "property": "point defect", "of": {"defect": "Ag vacancy", "site": ["Ag", "2c", 0, 0.5, 0.25]}, "method": {"name": "HSE06 supercell at one k-point, with the atoms held where r²SCAN left them after a search in PBEsol, and corrected for its size", "program": "VASP 6.6.1, with our DFT code for the band gap and the permittivities, and pydefect 0.10.1 for the correction", "known_error": "This sort of defect wasn't checked systematically, but donors' levels deeper than 0.1 eV were 0.3 eV from measured ones on average, and anion vacancies' 0.5 eV."}, "notes": ["The remaining notes are on the crystal's structure and ground state.", "r²SCAN puts Cu's and Ag's filled d levels too high, so such a compound's gap is typically 0.8 to 1.5 eV too narrow, and can close."], "caution": "Some of these results are doubtful; see the notes after them.", "values": {"host_band_gap_eV": 2.07, "stable_charges": [0, -1], "further_charges_may_be_stable": true, "transition_levels": [{"charges": "0/-1", "above_valence_band_eV": null, "below_conduction_band_eV": null}]}, "structure": {"cell": {"a": 4.894, "c": 7.507}, "sites": [["Ag", "2a", 0, 0, 0], ["Ag", "2c", 0, 0.5, 0.25], ["Ga", "2b", 0, 0, 0.5], ["B", "2d", 0, 0.5, 0.75], ["O", "8g", 0.1277, 0.2842, 0.6385]], "relaxed_in": "r²SCAN", "starting_structure": "a calculated one from the Alexandria database"}, "ground_state": {"method": "r²SCAN", "program": "our DFT code", "energy_above_hull_meV_per_atom": 77, "magnetic_order": "none"}, "notes_on_the_results": {"notes": ["Charges from +1 to −1 were calculated, in a supercell of 64 atoms whose images lie 9.8 Å apart. There, at one mean-value k-point, away from Γ, VASP relaxed eight defect structures with PBEsol, and then, with r²SCAN, the best at each charge that the defect held. A relaxation stops, often at its first step in the second functional, once it is predicted to gain under 4 meV more in the first or 8 meV in the second, and that gain is counted. One that runs out of steps may have up to 50 meV left. The size correction (after Kumagai and Oba) uses a static permittivity of 10.7 to 11.7 by axis. Of two sites it is on the one that is lowest at a charge of −1, by 0.34 eV in PBEsol. Its other charges were started only there, and on another site its levels may differ.", "VASP then ran HSE06 on three of the defect's structures and on the perfect cell, with the atoms held. Those are the states that were stable in r²SCAN or might become so, and the hybrid hasn't tested any other charge. The valence-band top is the perfect cell's highest level, moved by r²SCAN's step from its k-point to the true top, and the gap of 2.1 eV is HSE06's by our DFT code.", "As the Fermi level rises through the gap, the defect's charge goes from 0 to −1. (0/−1) isn't settled: at a charge of 0, the study in r²SCAN, with self-interaction taken out, traps its hole, and the hybrid binds it less than that study does, and by under 0.6 eV if at all, on a structure from that study. It isn't known whether the defect can turn positive.", "Counting from the valence-band top, the study from r²SCAN's energies, in the same gap, has (0/−1) at 1.07 eV.", "At a charge of −1, its 4 nearest O (at first 2.44 Å away) move about 0.05 Å outwards.", "These further numbers aren't settled. A state at a charge of 0 isn't counted, since a carrier is bound less than in r²SCAN with its self-interaction taken out. If it is counted, then by HSE06's own states, at 0 and −1, (0/−1) lies 0.53 eV above the valence-band top."]}, "run_times": {"this_property": ["Our DFT code, r²SCAN single point (8 atoms, 5×5×5 k-mesh): 5 s on 4 vCPUs (Intel Xeon 6975P-C).", "Our DFT code, HSE06 single point with band energies (8 atoms, 6×6×6 k-mesh, bands at 2 k-points): 30 s on 16 vCPUs (AMD EPYC).", "Our DFT code, r²SCAN single point with band energies (8 atoms, 6×6×6 k-mesh, bands at 4 k-points): 11 s on 4 vCPUs (Intel Xeon Platinum 8175M).", "Our DFT code, r²SCAN DFPT Γ-point phonons, permittivity and Born charges with their ground state (8 atoms, 245 k-points, further k-points of its own for the field's response): 1.9 min on 4 vCPUs (Intel Xeon 6975P-C).", "pydefect, finite-size charge corrections, 11 runs: 2 to 3 s each on 4 vCPUs, summing to 27 s.", "Its runs, timed or not, include those on the perfect crystal, and the semilocal search for the defect's structures."]}}